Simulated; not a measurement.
{"formula": "ScIrZn", "space_group": "P-62m", "property": "relaxed structure and formation energy", "method": {"name": "r²SCAN", "program": "our DFT code", "known_error": "On alloys and other crystals with few anions or none in our tests, it missed measured formation enthalpies by 0.05 eV per atom and volumes by 1.5% on average. Its competing phases and elements may have used any of our builds. Put on one zero, their energies agreed within 0.13 meV per atom in nine of ten, but about one magnetic run in fifty ended in another state."}, "notes": ["A learned potential took the relaxation's first steps, and DFT finished it. No distortion of lower symmetry was looked for, except any that an order of spins or orbitals brings, so the crystal may be unstable against one.", "The values with spin–orbit coupling rest on a further run, with no atom moved. All the others leave it out. In our tests on six compounds, our DFT code and VASP differed by 0.01 eV per atom on average in the coupling's effect on the formation energy.", "The hull is built from a list of measured and predicted phases of these elements, in the same method. Most of those were relaxed by a learned potential and then loosely by DFT, which in a few left the potential's cell as it was.", "In our tests the cohesive energies of 22 transition metals missed by 0.4 eV per atom on average, and a compound carries its elements' errors in proportion.", "The states at the Fermi level are averaged over about 0.1 eV.", "A label such as Ir1 counts that element's sites, in the structure's order.", "The formation energy is relative to hcp Sc (ferromagnetic in r²SCAN, unlike the real metal; the moments lower that metal by about 40 meV per Sc atom), fcc Ir and hcp Zn.", "Our list of phases has no other structure of this formula, so none was compared."], "values": {"formation_energy_eV_per_atom": -0.724, "energy_above_hull_meV_per_atom": 96, "cohesive_energy_eV_per_atom": 4.93, "band_gap_eV": 0.0, "states_at_fermi_level_per_eV_per_atom": 0.6, "unenhanced_sommerfeld_coefficient_mJ_per_K2_per_mol_of_atoms": 1.41, "density_g_per_cm3": 10.25, "volume_Å3_per_atom": 16.35, "magnetic_order": "none", "formation_energy_with_spin_orbit_eV_per_atom": -0.708, "band_gap_with_spin_orbit_eV": 0.0, "states_at_fermi_level_with_spin_orbit_per_eV_per_atom": 0.6, "dimensions_of_bonding": 3, "is_polar": false, "nearest_neighbours_Å": {"Ir–Zn": 2.6, "Sc–Ir": 2.78}, "neighbours": {"Sc": "5 Ir (4 at 2.78 and 1 at 2.81 Å), 6 Zn (2 at 2.92 and 4 at 2.98 Å) and 2 Sc at 3.16 Å", "Ir1": "6 Zn at 2.60 Å and 3 Sc at 2.81 Å", "Ir2": "3 Zn at 2.65 Å, 6 Sc at 2.78 Å and 2 Ir at 3.16 Å", "Zn": "4 Ir (2 at 2.60 and 2 at 2.65 Å), 6 Sc (2 at 2.92 and 4 at 2.98 Å) and 2 Zn at 3.16 Å"}, "lowest_mixture_of_other_formulas": [{"formula": "ScIr", "space_group": "Pm-3m", "share_of_atoms": 0.5, "formation_energy_eV_per_atom": -1.122, "structure_is_from": "the Materials Project"}, {"formula": "ScIrZn4", "space_group": "F-43m", "share_of_atoms": 0.5, "formation_energy_eV_per_atom": -0.517, "structure_is_from": "Alexandria"}], "energy_above_that_mixture_meV_per_atom": 96}, "structure": {"cell": {"a": 7.335, "c": 3.157}, "sites": [["Sc", "3f", 0.3835, 0, 0], ["Ir", "1a", 0, 0, 0], ["Ir", "2d", "1/3", "2/3", 0.5], ["Zn", "3g", 0.7177, 0, 0.5]], "relaxed_in": "r²SCAN", "before_relaxation": {"source": "a calculated one from the Alexandria database", "space_group": "P-62m", "cell": {"a": 7.408, "c": 3.164}, "sites": [["Sc", "3f", 0.3832, 0, 0], ["Ir", "1a", 0, 0, 0], ["Ir", "2d", "1/3", "2/3", 0.5], ["Zn", "3g", 0.7169, 0, 0.5]]}}, "notes_on_the_results": {"notes": ["No lower state came from starting with parallel or opposed spins."]}, "run_times": {"relaxation_and_ground_state": ["The learned potential PET-MAD, first guess at the structure, which DFT may not use (9 atoms): 11 s on 4 vCPUs (AMD EPYC).", "Our DFT code, r²SCAN single point, 11 runs: from 9 s (9 atoms, 275 k-points, light settings) to 37 s (18 atoms, 150 k-points, spin-polarised, light settings) on 4 vCPUs (Intel Xeon), summing to 3.8 min.", "Our DFT code, r²SCAN single point, 3 runs (18 atoms, spin-polarised, light settings): from 30 s (198 k-points) to 43 s (216 k-points) on 16 vCPUs (Intel Xeon), summing to 1.8 min.", "Our DFT code, r²SCAN relaxation (9 atoms, 300 k-points, 5 steps): 20 s on 4 vCPUs (Intel Xeon).", "Our DFT code, r²SCAN single point with band energies (9 atoms, 351 k-points, bands at 152 k-points): 8 s on 16 vCPUs (AMD EPYC).", "Our DFT code, r²SCAN single point with density of states (9 atoms, 144 k-points, 1,152-point k-mesh for the density of states): 17 s on 4 vCPUs (Intel Xeon).", "Our DFT code, r²SCAN+SOC single point with density of states (9 atoms, 144 k-points, 1,152-point k-mesh for the density of states): 26 s on 16 vCPUs (Intel Xeon).", "Together these used 56 vCPU-minutes."]}}